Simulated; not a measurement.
{"formula": "Cu8GeS6", "space_group": "Pmn2_1", "property": "dielectric response", "method": {"name": "r²SCAN perturbation theory, at 0 K", "program": "dft", "known_error": "In our tests against measurements, in r²SCAN, electronic permittivities over 5, in transition metals' compounds, were typically 16% too high (12 crystals), and static ones under 20 in those compounds were 13% off (10, mostly measured at room temperature)."}, "notes": ["In our tests on crystals that have gaps under 1.5 eV and no Pb or Bi, the electronic permittivity was up to 40% off.", "Our six compounds of Cu had electronic permittivities 15 to 38% too high.", "The indices and the reflectance, at normal incidence, hold well below the gap and above the vibrations, and the polarisability is by Clausius and Mossotti's relation. A single permittivity is a mean over directions, and the single index and the reflectance follow from the mean electronic permittivity. The principal indices are listed lowest first, and the birefringence is their spread.", "Tensors have x along a and y in the plane of a and b, and a Born tensor is that of the atom at its site's listed position, with a row for each direction of the field. An element's sites are numbered in the structure's order.", "The listed frequencies are harmonic, at Γ and transverse, with each degenerate set given once. Stability away from Γ wasn't calculated.", "The static permittivity is for a cell that keeps its shape, so it leaves out any part from a piezoelectric strain.", "The remaining notes are on the crystal's structure and ground state.", "r²SCAN puts Cu's and Ag's filled d levels too high, so such a compound's gap is typically 0.6 to 1.1 eV too narrow, and can close."], "caution": "Some of these results are doubtful; see the notes after them.", "values": {"static_permittivity": 16.8, "electronic_permittivity": 9.94, "ionic_permittivity": 6.85, "refractive_index": 3.15, "principal_refractive_indices": [3.071, 3.183, 3.202], "birefringence": 0.13, "reflectance_below_the_gap": 0.269, "electronic_polarisability_Å3_per_formula_unit": 42.5, "static_permittivity_tensor": [[14.1, 0, 0], [0, 16.5, 0], [0, 0, 19.8]], "electronic_permittivity_tensor": [[10.1, 0, 0], [0, 9.43, 0], [0, 0, 10.3]], "born_charges_e": [{"site": "Cu1", "mean": 0.89, "tensor": [[0.77, 0, 0], [0, 0.98, 0.08], [0, 0.02, 0.91]]}, {"site": "Cu2", "mean": 0.82, "tensor": [[0.73, 0, 0], [0, 0.78, 0.36], [0, 0.31, 0.94]]}, {"site": "Cu3", "mean": 1.07, "tensor": [[1.01, -0.11, -0.1], [-0.02, 1.15, 0.15], [-0.07, 0.09, 1.06]]}, {"site": "Cu4", "mean": 0.88, "tensor": [[0.75, -0.06, 0.04], [0.07, 0.85, 0.17], [0.09, -0.07, 1.04]]}, {"site": "Cu5", "mean": 0.85, "tensor": [[0.96, -0.15, 0], [-0.04, 0.8, -0.09], [-0.02, 0, 0.78]]}, {"site": "Ge", "mean": 2.93, "tensor": [[2.75, 0, 0], [0, 3.07, -0.25], [0, -0.27, 2.98]]}, {"site": "S1", "mean": -1.29, "tensor": [[-1.24, 0, 0], [0, -1.33, -0.14], [0, -0.04, -1.29]]}, {"site": "S2", "mean": -1.85, "tensor": [[-1.16, 0, 0], [0, -2.09, 0.27], [0, 0.12, -2.31]]}, {"site": "S3", "mean": -1.66, "tensor": [[-1.84, 0, 0], [0, -1.46, -0.42], [0, -0.19, -1.69]]}, {"site": "S4", "mean": -1.75, "tensor": [[-1.61, 0, 0], [0, -2.21, -0.57], [0, -0.68, -1.44]]}, {"site": "S5", "mean": -1.84, "tensor": [[-1.93, 0.12, -0.49], [0.09, -1.67, 0.07], [-0.61, 0.08, -1.92]]}], "infrared_active_frequencies_cm-1": [41, 41, 50, 53, 53, 55, 60, 61, 68, 71, 71, 73, 74, 76, 79, 79, 80, 81, 82, 86, 88, 89, 90, 99, 101, 101, 102, 109, 115, 118, 120, 126, 132, 137, 142, 145, 149, 161, 161, 184, 202, 207, 211, 219, 227, 230, 240, 241, 250, 252, 257, 280, 287, 294, 296, 302, 315, 316, 340, 341, 347, 375, 407, 408, 415, 417, 430, 460], "permittivity_that_each_adds": [1.47, 0.43, 0.34, 0.02, 0.12, 0.07, 0.06, 0.36, 0.07, 0.01, 0.17, 0.2, 0.02, 0.0, 0.02, 0.12, 0.35, 0.0, 0.05, 0.07, 0.2, 0.05, 0.0, 0.0, 0.0, 0.1, 0.03, 0.0, 0.12, 0.0, 0.09, 0.04, 0.3, 0.07, 0.11, 0.07, 0.02, 0.01, 0.07, 0.01, 0.05, 0.03, 0.0, 0.36, 0.25, 0.01, 0.06, 0.12, 0.11, 0.01, 0.03, 0.03, 0.0, 0.01, 0.0, 0.02, 0.04, 0.0, 0.03, 0.01, 0.07, 0.0, 0.0, 0.12, 0.01, 0.12, 0.1, 0.0], "other_optical_frequencies_cm-1": [38, 47, 58, 60, 70, 75, 83, 89, 95, 123, 128, 137, 181, 210, 242, 253, 303, 346, 428], "highest_polar_longitudinal_frequency_cm-1": 460}, "structure": {"cell": {"a": 7.007, "b": 6.947, "c": 9.765}, "sites": [["Cu", "2a", 0, 0.1096, 0], ["Cu", "2a", 0, 0.1993, 0.4339], ["Cu", "4b", 0.208, 0.6239, 0.8316], ["Cu", "4b", 0.2348, 0.665, 0.1076], ["Cu", "4b", 0.205, 0.0188, 0.2298], ["Ge", "2a", 0, 0.7482, 0.4828], ["S", "2a", 0, 0.2784, 0.2153], ["S", "2a", 0, 0.512, 0.6352], ["S", "2a", 0, 0.7776, 0.9808], ["S", "2a", 0, 1.0043, 0.6155], ["S", "4b", 0.2396, 0.258, 0.8597]], "relaxed_in": "r²SCAN", "starting_structure": "a measured one from the Crystallography Open Database"}, "ground_state": {"method": "r²SCAN", "program": "dft", "energy_above_hull_meV_per_atom": 71, "magnetic_order": "none"}, "notes_on_the_results": {"notes": ["The k-mesh may be coarse for the vibrations. It wasn't refined further, since a small error in their forces would change the static permittivity by under 4%.", "The least direct gap is only 0.99 eV in r²SCAN, whose gaps are usually too narrow, so the electronic permittivity and the figures that grow with it may be too large. In our tests r²SCAN's ε∞ was 7% above measurement in GaAs, but 29% in Cu₂O, whose band edge has d states.", "Of the 6.85 that the ions add to the mean permittivity, 1.47 comes from the vibration at 41 cm⁻¹ (kinetic energy 89% Cu). The polar vibrations' mean frequency, weighted by what each adds and taken over inverse squares, is 62 cm⁻¹.", "The lowest optical vibration's kinetic energy is 88% Cu and 12% S, and the highest one's 77% S and 23% Ge."]}, "run_times": {"this_property": ["r²SCAN DFPT Γ-point phonons, permittivity and Born charges with their ground state (30 atoms, 72 k-points, further k-points of its own for the field's response): 12 min on 16 vCPUs (Intel Xeon)."]}}